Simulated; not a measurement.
{"formula": "MoC", "space_group": "P-6m2", "property": "vacancy", "of": {"defect": "Mo vacancy", "charge": 0}, "method": {"name": "r²SCAN supercell, relaxed in a fixed cell", "program": "dft", "known_error": "In 25 pure metals the vacancy's energy was 0.3 eV from the measured one on average and up to 1.1 eV off; no alloy or metallic compound was checked, and of magnetic compounds only two oxides, whose O vacancies were 0.3 and 0.9 eV too high."}, "notes": ["It is in a supercell of 64 atoms that repeats every 9.5 Å.", "In the compound the chemical potential of Mo is at most its element's, and wherever it is lower, the vacancy costs less by as much."], "values": {"formation_energy_with_its_atom_put_in_its_element_eV": 6.0, "the_same_with_no_atom_moved_eV": 6.93, "element_as": "bcc Mo (space group Im-3m)", "change_of_net_moment_muB": 0.0}, "structure": {"cell": {"a": 2.911, "c": 2.817}, "sites": [["Mo", "1a", 0, 0, 0], ["C", "1d", "1/3", "2/3", 0.5]], "relaxed_in": "r²SCAN", "starting_structure": "a calculated one from the Materials Project"}, "ground_state": {"method": "r²SCAN", "program": "dft", "energy_above_hull_meV_per_atom": 0, "magnetic_order": "none"}, "notes_on_the_results": {"notes": ["Relaxing moves the nearest atoms: 6 C by 0.12 Å outwards on average.", "A learned potential (PET-OMat) gave DFT its first guess, and found no other low minimum by pushing the atoms around this vacancy."]}, "run_times": {"this_property": ["The learned potential PET-OMat, relaxations of a supercell with a vacancy (63 atoms, 1 defect position): 29 s on 16 vCPUs (Intel Xeon).", "r²SCAN relaxation in a fixed cell, 2 runs (3×3×3 k-mesh): 87 s (64 atoms, 6 steps) and 3.4 min (63 atoms, 5 steps) on 16 vCPUs (AMD EPYC).", "r²SCAN single point, 4 runs (63 atoms): from 30 s (3×3×3 k-mesh) to 2.9 min (6×6×6 k-mesh) on 16 vCPUs (AMD EPYC), summing to 6.9 min.", "r²SCAN single point, 2 runs (2 atoms): 2 s (864 k-points) and 7 s (6,912 k-points) on 4 vCPUs (AMD EPYC).", "Together these used 3.3 vCPU-hours.", "Its runs, timed or not, include those on the perfect crystal, but not any shared ones behind its element's energy."]}}